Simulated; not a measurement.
{"formula": "Y2Fe12As7", "space_group": "P-6", "property": "electric field gradients and quadrupole couplings", "method": {"name": "r²SCAN", "program": "dft", "known_error": "In our tests on 74 crystals, none a known magnet or with a U, 83 quadrupole couplings lay typically 10% from the measured ones, but small ones can be far off, and in four salts with nearly degenerate d orbitals Fe's Mössbauer splittings were mostly 1.6 to 3 times too large."}, "notes": ["The gradients are for atoms at rest. Vzz is the tensor's principal value of largest size. A coupling is the size of eQVzz/h, for the isotope's tabulated quadrupole moment Q (Stone, IAEA, INDC(NDS)-0833, 2021). A site's number counts its element's sites in the structure's order.", "The remaining notes are on the crystal's structure and ground state.", "r²SCAN puts the magnetic metals Cr, Fe and Co too low in energy beside many of their compounds, so one that has been made can seem unstable, most of all where that element is among its competing phases.", "r²SCAN can give a metal moments that are too large, or that the real one lacks, and can choose the wrong order."], "caution": "The crystal's structure or ground state is in some doubt; see the notes after the results.", "structure": {"cell": {"a": 9.844, "c": 3.723}, "sites": [["Y", "1a", 0, 0, 0], ["Y", "1d", "1/3", "2/3", 0.5], ["Fe", "3j", 0.1042, 0.3732, 0], ["Fe", "3j", 0.3877, 0.2154, 0], ["Fe", "3k", 0.0511, 0.7542, 0.5], ["Fe", "3k", 0.5258, 0.1194, 0.5], ["As", "1e", "2/3", "1/3", 0], ["As", "3j", 0.0777, 0.6053, 0], ["As", "3k", 0.2395, 0.0404, 0.5]], "relaxed_in": "r²SCAN", "starting_structure": "a guess, made by putting other elements into another crystal's structure, and relaxing or resizing it with learned potentials"}, "values": {"sites": {"Y1": {"Vzz_1e21_V_per_m2": -0.5, "asymmetry": 0.76}, "Y2": {"Vzz_1e21_V_per_m2": -0.57, "asymmetry": 0.57}, "Fe1": {"Vzz_1e21_V_per_m2": 1.96, "asymmetry": 0.62}, "Fe2": {"Vzz_1e21_V_per_m2": -1.9, "asymmetry": 0.37}, "Fe3": {"Vzz_1e21_V_per_m2": -2.04, "asymmetry": 0.13}, "Fe4": {"Vzz_1e21_V_per_m2": -4.67, "asymmetry": 0.09}, "As1": {"Vzz_1e21_V_per_m2": 6.57, "asymmetry": 0.24, "Vzz_axis": "along c", "isotope": "75As", "quadrupole_coupling_size_MHz": 49.4, "highest_NQR_line_MHz": 24.9}, "As2": {"Vzz_1e21_V_per_m2": 4.08, "asymmetry": 0.71, "Vzz_axis": "at right angles to c", "isotope": "75As", "quadrupole_coupling_size_MHz": 30.7, "highest_NQR_line_MHz": 16.6}, "As3": {"Vzz_1e21_V_per_m2": 4.06, "asymmetry": 0.45, "Vzz_axis": "at right angles to c", "isotope": "75As", "quadrupole_coupling_size_MHz": 30.5, "highest_NQR_line_MHz": 15.8}}}, "ground_state": {"method": "r²SCAN", "program": "dft", "energy_above_hull_meV_per_atom": 99, "magnetic_order": "antiferromagnetic", "kind_of_order_is_decided_in_this_method": false}, "notes_on_the_results": {"notes": ["By Löwdin's projections, As1's p orbital along the axis of Vzz holds 1.37 electrons, and the two across it 1.39 each on average; As2's p orbital along the axis of Vzz holds 1.34 electrons, and the two across it 1.38 each on average; As3's p orbital along the axis of Vzz holds 1.37 electrons, and the two across it 1.39 each on average. These counts move charge from anions to cations, so they compare only between sites with like neighbours, and to about 0.03 electron. In our tests an imbalance of under 0.2 electron followed the gradient poorly.", "At Y1, Y2, Fe1, Fe2, Fe3 and Fe4, a coarser mesh of k-points may change the gradient by up to a quarter, or by 0.04 × 10²¹ V/m² where it is small.", "The gradients are those of the magnetic state, whose order, uneven filling of the orbitals or slight distortion can give a site a gradient or an asymmetry that the structure's symmetry forbids. Where it makes a site's atoms differ, the largest is given. Vzz runs from +2.53 to +4.08 at As2, from +3.55 to +4.06 at As3, from −1.57 to +1.96 at Fe1, from −1.90 to +0.95 at Fe2, from −2.04 to +0.82 at Fe3 and from −4.67 to −3.45 at Fe4. An NQR line leaves out the hyperfine field of that order, which would split it.", "The remaining notes are on the crystal's structure and ground state.", "The magnetic order is undecided, since the lowest states are too close to rank with confidence.", "A non-collinear magnetic order, of which none was calculated, is likely to be lower.", "In its magnetic order, a distortion strains the crystal by up to 0.4% and shifts atoms by up to 0.04 Å, which is averaged out in the structure that is given."]}, "run_times": {"this_property": ["r²SCAN single point with electric field gradients, 2 runs (42 atoms, spin-polarised): 14 min (96 k-points) and 36 min (160 k-points) on 16 vCPUs (Intel Xeon).", "r²SCAN single point (42 atoms, 234 k-points, spin-polarised): 68 min on 16 vCPUs (Intel Xeon).", "Together these used 31 vCPU-hours."]}}